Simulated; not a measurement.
{"formula": "Mg2ZrRh4Ga", "space_group": "P4/mmm", "property": "plasma frequency and Fermi velocity", "method": {"name": "r²SCAN", "program": "The DFT code and BoltzTraP2 26.3.1", "known_error": "In our tests on 28 metals, its plasma frequencies missed the measured ones by 13% in the median and were mostly too high, most of all in the magnets Fe and FeSn, at 1.7 and 2.6 times the measured."}, "notes": ["BoltzTraP2 interpolated the bands from 396 irreducible k-points. The sums over the Fermi surface are at 300 K, without spin–orbit coupling. The plasma frequency is Drude's, unscreened. All electrons are taken to have one mean free path λ, which isn't calculated. Correlations that make electrons heavier are left out."], "values": {"plasma_frequency_eV": 4.0, "rms_fermi_velocity_1e5_m_per_s": 6.25, "resistivity_times_mean_free_path_1e-16_ohm_m2": 21.6, "lowest_plasma_frequency_eV": 3.92, "highest_plasma_frequency_eV": 4.16, "resistivity_times_mean_free_path_along_best_axis_1e-16_ohm_m2": 19.6, "resistivity_times_mean_free_path_along_worst_axis_1e-16_ohm_m2": 22.7}, "structure": {"cell": {"a": 4.373, "c": 6.266}, "sites": [["Mg", "1a", 0, 0, 0], ["Mg", "1d", 0.5, 0.5, 0.5], ["Zr", "1b", 0, 0, 0.5], ["Rh", "4i", 0, 0.5, 0.239], ["Ga", "1c", 0.5, 0.5, 0]], "relaxed_in": "r²SCAN", "starting_structure": "a calculated one from the Open Quantum Materials Database"}, "ground_state": {"method": "r²SCAN", "program": "dft", "energy_above_hull_meV_per_atom": 0, "magnetic_order": "none"}, "notes_on_the_results": {"notes": ["The plasma frequency is 3.92 eV in the ab plane and 4.16 along c, with a root mean square of 4.00. On their own k-mesh, these sums have 0.23 states per eV and atom at the Fermi level.", "The resistivity times λ is 22.7 × 10⁻¹⁶ Ω m² in the ab plane and 19.6 along c, with a harmonic mean of 21.6."]}, "run_times": {"this_property": ["r²SCAN single point with band energies, 2 runs (8 atoms, 392 k-points): 12 s (bands at 75 k-points) and 13 s (bands at 168 k-points) on 4 vCPUs (AMD EPYC).", "r²SCAN single point with band energies, 3 runs (8 atoms, 392 k-points): from 8 s (bands at 320 k-points) to 11 s (bands at 396 k-points) on 16 vCPUs (AMD EPYC), summing to 29 s.", "BoltzTraP2, band interpolation and Boltzmann transport, 3 runs (8 atoms, 6 bands): from 14 s (75 irreducible k-points) to 14 s (396 irreducible k-points) on 4 vCPUs (AMD EPYC), summing to 42 s.", "Together these used 12 vCPU-minutes."]}}